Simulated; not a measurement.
{"formula": "CsNaFeBr4", "space_group": "P-1", "property": "magnetic ground state among collinear orders", "method": {"name": "r²SCAN+U+rVV10 (U = 2.5 eV on Fe)", "program": "dft", "known_error": "On oxides and halides with a U in our tests, it told rightly whether a magnet has a net moment or is an antiferromagnet in 158 of 184, missed measured ordered moments by 0.3 μB on average, and gave an order to 10 of 11 that really have none. Its competing phases and elements may have used any of our builds. Put on one zero, their energies agreed within 0.13 meV per atom in nine of ten, but about one magnetic run in fifty ended in another state."}, "notes": ["The moments are spins alone, and a site's is that within a sphere whose radius is about 0.4 of its atom's shortest bond.", "A label such as Br3 counts that element's sites, in the structure's order.", "In our tests on five chlorides and bromides, the gap in r²SCAN with a U was up to 1.5 eV too narrow.", "With a U, an order of the d orbitals can distort a crystal far more than it really does."], "caution": "Some of these results are doubtful; see the notes after them.", "structure": {"cell": {"a": 6.767, "b": 7.468, "c": 9.678, "alpha": 90.72, "beta": 108.8, "gamma": 90.29}, "sites": [["Cs", "2i", 0.2438, 0.2548, 0.0622], ["Na", "2i", 0.1918, 0.2505, 0.535], ["Fe", "2i", 0.2179, 0.7542, 0.3223], ["Br", "2i", 0.0312, 0.5013, 0.7127], ["Br", "2i", 0.0332, 0.9964, 0.7155], ["Br", "2i", 0.364, 0.7566, 0.1223], ["Br", "2i", 0.4564, 0.7496, 0.5693]], "relaxed_in": "r²SCAN+U+rVV10 (U = 2.5 eV on Fe)", "starting_structure": "a calculated one from the Alexandria database"}, "values": {"magnetic_order": "antiferromagnetic", "kind_of_order_is_decided_in_this_method": true, "net_moment_μB_per_formula_unit": 0.0, "site_moments_μB": {"Fe": [3.52, -3.52], "Br3": [0.03, -0.03], "Br4": [0.04, -0.04], "Br2": [0.03, -0.03], "Br1": [0.03, -0.03]}, "list_of_orders": [{"order": "spins opposed in all of the Fe–Fe pairs at 5.56 Å, none at 5.73 Å, none at 6.35 Å and none at 7.03 Å", "energy_meV_per_magnetic_atom": -1.0}, {"order": "the ground state's order (spins opposed in all of the Fe–Fe pairs at 5.56 Å, all at 5.73 Å, all at 6.35 Å and all at 7.03 Å)", "energy_meV_per_magnetic_atom": -0.9}, {"order": "spins opposed in all of the Fe–Fe pairs at 5.56 Å, none at 5.73 Å, all at 6.35 Å and none at 7.03 Å", "energy_meV_per_magnetic_atom": -0.9}, {"order": "spins opposed in all of the Fe–Fe pairs at 5.56 Å, all at 5.73 Å, none at 6.35 Å and all at 7.03 Å", "energy_meV_per_magnetic_atom": -0.9}, {"order": "parallel spins", "energy_meV_per_magnetic_atom": 0}]}, "ground_state": {"method": "r²SCAN+U+rVV10", "program": "dft", "energy_above_hull_meV_per_atom": 68}, "notes_on_the_results": {"notes": ["By their coarse meshes of k-points, the list's energies can be several meV off.", "The crystal's relaxation began in space group P2_1/m with 14 atoms in the primitive cell, and didn't keep that symmetry.", "Spins are opposed in all of the Fe–Fe pairs at 5.56 Å and in all at 5.73 Å. The spins form alternating (010) layers, 3.8 Å apart.", "This is the lowest state found from 17 collinear starts. The list's distances and energies, per Fe, are from rougher runs with fewer k-points, on the structure relaxed from parallel spins. With the full k-points, and relaxed only where that promised a gain, this state lies 0.9 meV per Fe below parallel spins. Relaxing this order promised next to no gain, so its structure is the one to which the parallel start relaxed. The list leaves out further states, from −0.9 up.", "The electrons with a U may settle in several states, and this is the lowest that a search found in this cell. The orbitals with a U have less symmetry than the starting structure, and the atoms were free to follow."]}}